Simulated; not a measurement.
{"formula": "NiAu2Sb6", "space_group": "P-31m", "property": "electric field gradients and quadrupole couplings", "method": {"name": "r²SCAN+rVV10", "program": "our DFT code", "known_error": "These runs use's own PAW data, which differ from the ground state's."}, "notes": ["The gradients are for atoms at rest. Vzz is the tensor's principal value of largest size. A coupling is the size of eQVzz/h, for the isotope's tabulated quadrupole moment Q (Stone, IAEA, INDC(NDS)-0833, 2021).", "Spin–orbit coupling is left out, which can move the gradients at and beside Au and Sb. In our tests it moved some heavy elements' by next to nothing, and Bi's in Bi₂Se₃ by over half."], "caution": "Some of these results are doubtful; see the notes after them.", "structure": {"cell": {"a": 6.828, "c": 5.441}, "sites": [["Ni", "1a", 0, 0, 0], ["Au", "2d", "1/3", "2/3", 0.5], ["Sb", "6k", 0.3468, 0, 0.1983]], "relaxed_in": "r²SCAN+rVV10", "starting_structure": "a calculated one from the Alexandria database"}, "values": {"sites": {"Ni": {"Vzz_1e21_V_per_m2": -3.15, "asymmetry": 0.0, "isotope": "61Ni", "quadrupole_coupling_size_MHz": 12.3, "highest_NQR_line_MHz": 6.17}, "Au": {"Vzz_1e21_V_per_m2": -3.9, "asymmetry": 0.0, "Vzz_axis": "along c", "isotope": "197Au", "quadrupole_coupling_size_MHz": 51.5, "highest_NQR_line_MHz": 25.8}, "Sb": {"Vzz_1e21_V_per_m2": -7.26, "asymmetry": 0.63, "isotope": "121Sb", "quadrupole_coupling_size_MHz": 95.4, "highest_NQR_line_MHz": 26.8}}}, "ground_state": {"method": "r²SCAN+rVV10", "program": "our DFT code", "energy_above_hull_meV_per_atom": 80, "magnetic_order": "none"}, "notes_on_the_results": {"notes": ["By Löwdin's projections in our DFT code, Au's d orbitals hold 9.56 electrons, and dxy + dx²−y² − (dxz + dyz)/2 − dz² is +0.02, with z along the axis of Vzz. These counts move charge from anions to cations, so they compare only between sites with like neighbours, and to about 0.03 electron. A positive imbalance makes Vzz more positive, but uneven p orbitals, which aren't counted, often outweigh it.", "The gradient at Au is less sure than the known error says. Those of linear gold(I) were 11 to 38% too small, and those of square-planar gold(III) up to 1.9 mm/s off, most of all where the measured one is near zero.", "The gradient at Ni is less sure than the known error says. In our repeats of gradients over 0.3 × 10²¹ V/m² that passed our other checks, our DFT code's and VASP's sizes differed by over a quarter at 17 of 48 sites of Ni, against 4% of the sites of most other elements.", "At Ni and Sb, a coarser mesh of k-points may change the gradient by up to a quarter, or by 0.04 × 10²¹ V/m² where it is small."]}, "run_times": {"this_property": ["Our DFT code, r²SCAN+rVV10 single point with electric field gradients (9 atoms, 2,160 k-points): 91 s on 4 vCPUs (Intel Xeon).", "Our DFT code, r²SCAN+rVV10 single point with electric field gradients on a coarser k-mesh as a check (9 atoms, 1,200 k-points): 2.1 min on 4 vCPUs (Intel Xeon).", "Our DFT code, r²SCAN+rVV10 single point (9 atoms, 576 k-points): 11 s on 16 vCPUs (AMD EPYC).", "Together these used 17 vCPU-minutes."]}}